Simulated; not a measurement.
{"formula": "NiC2O4", "space_group": "P2_1/c", "property": "infrared spectrum", "method": {"name": "r²SCAN+U (U = 2.4 eV on Ni), from the harmonic vibrations at Γ and the Born charges, with those charges from Berry phases, and with the electronic permittivity in HSE06", "program": "dft", "known_error": "In our tests of r²SCAN on 200 measured infrared and Raman lines of 41 crystals, half of the frequencies were within 1.6% and nine in ten within 7%, soft ones worst, but no intensity was compared with a measurement; none of those tests was on a magnet."}, "notes": ["In our tests HSE06's electronic permittivity was 5% below the measured one in MnO, and 7 to 25% below PBEsol+U's in four oxides.", "By symmetry, the optical modes are 9Ag + 9Bg, seen in Raman spectra alone; and 11Au + 10Bu, seen in infrared spectra alone.", "Only a few kinds of bond are examined in naming a mode's motion, so it may also stretch others.", "The lines are at their harmonic, transverse frequencies. Stability away from Γ wasn't calculated. Intensities are areas, averaged over directions and for a mole of the formula as it's written. A relative one has the largest as 100, and is null where symmetry forbids the line. Brackets give the direction of the field that is absorbed. Only the main shares of the kinetic energy are given.", "The remaining notes are on the crystal's structure and ground state.", "In our tests on oxides of divalent Mn or Ni, the gap in r²SCAN with a U was mostly too narrow, by up to 1.8 eV.", "r²SCAN+U can choose the wrong magnetic order, or give one to a crystal that really has none."], "structure": {"cell": {"a": 5.306, "b": 4.984, "c": 6.007, "beta": 119.98}, "sites": [["Ni", "2a", 0, 0, 0], ["C", "4e", 0.4547, 0.122, 0.91], ["O", "4e", 0.197, 0.2074, 0.8194], ["O", "4e", 0.3572, 0.7195, 0.6331]], "relaxed_in": "r²SCAN+U (U = 2.4 eV on Ni)", "starting_structure": "a calculated one from the Materials Project"}, "values": {"infrared_active_lines": 21, "strongest_line_cm-1": 1616, "its_intensity_km_per_mol": 2586, "total_intensity_km_per_mol": 4146, "highest_polar_longitudinal_frequency_cm-1": 1767, "lines": [{"frequency_cm-1": 112, "symmetry": "Ag", "relative_intensity": null, "raman_active": true, "kinetic_energy": "O 89%", "motion": "turns C₂O₄ groups"}, {"frequency_cm-1": 155, "symmetry": "Au (∥ b)", "relative_intensity": 0, "raman_active": false, "kinetic_energy": "Ni 63%, O 27%"}, {"frequency_cm-1": 156, "symmetry": "Au (∥ b)", "relative_intensity": 1, "raman_active": false, "kinetic_energy": "Ni 80%"}, {"frequency_cm-1": 161, "symmetry": "Bu (⊥ b)", "relative_intensity": 3, "raman_active": false, "kinetic_energy": "Ni 81%", "motion": "stretches Ni–O"}, {"frequency_cm-1": 210, "symmetry": "Bu (⊥ b)", "relative_intensity": 0, "raman_active": false, "kinetic_energy": "Ni 55%, O 33%"}, {"frequency_cm-1": 235, "symmetry": "Au (∥ b)", "relative_intensity": 0, "raman_active": false, "kinetic_energy": "Ni 51%, O 34%"}, {"frequency_cm-1": 241, "symmetry": "Bg", "relative_intensity": null, "raman_active": true, "kinetic_energy": "O 98%", "motion": "turns C₂O₄ groups"}, {"frequency_cm-1": 245, "symmetry": "Ag", "relative_intensity": null, "raman_active": true, "kinetic_energy": "O 100%", "motion": "turns C₂O₄ groups"}, {"frequency_cm-1": 253, "symmetry": "Bu (⊥ b)", "relative_intensity": 2, "raman_active": false, "kinetic_energy": "O 69%, C 20%", "motion": "shifts C₂O₄ groups"}, {"frequency_cm-1": 257, "symmetry": "Au (∥ b)", "relative_intensity": 0, "raman_active": false, "kinetic_energy": "O 96%", "motion": "bends C₂O₄ groups"}, {"frequency_cm-1": 265, "symmetry": "Bg", "relative_intensity": null, "raman_active": true, "kinetic_energy": "O 89%", "motion": "turns C₂O₄ groups"}, {"frequency_cm-1": 283, "symmetry": "Au (∥ b)", "relative_intensity": 1, "raman_active": false, "kinetic_energy": "O 61%, C 25%", "motion": "shifts C₂O₄ groups"}, {"frequency_cm-1": 286, "symmetry": "Bu (⊥ b)", "relative_intensity": 1, "raman_active": false, "kinetic_energy": "O 80%", "motion": "bends C₂O₄ groups"}, {"frequency_cm-1": 318, "symmetry": "Bg", "relative_intensity": null, "raman_active": true, "kinetic_energy": "O 92%", "motion": "turns C₂O₄ groups"}, {"frequency_cm-1": 319, "symmetry": "Ag", "relative_intensity": null, "raman_active": true, "kinetic_energy": "O 92%", "motion": "turns C₂O₄ groups"}, {"frequency_cm-1": 367, "symmetry": "Au (∥ b)", "relative_intensity": 0, "raman_active": false, "kinetic_energy": "Ni 43%, O 41%, C 16%"}, {"frequency_cm-1": 372, "symmetry": "Bu (⊥ b)", "relative_intensity": 7, "raman_active": false, "kinetic_energy": "Ni 50%, O 37%", "motion": "stretches Ni–O"}, {"frequency_cm-1": 473, "symmetry": "Au (∥ b)", "relative_intensity": 0, "raman_active": false, "kinetic_energy": "O 86%", "motion": "bends C₂O₄ groups"}, {"frequency_cm-1": 488, "symmetry": "Bu (⊥ b)", "relative_intensity": 4, "raman_active": false, "kinetic_energy": "O 90%", "motion": "bends C₂O₄ groups"}, {"frequency_cm-1": 530, "symmetry": "Bu (⊥ b)", "relative_intensity": 8, "raman_active": false, "kinetic_energy": "C 71%, O 29%", "motion": "bends C₂O₄ groups"}, {"frequency_cm-1": 540, "symmetry": "Au (∥ b)", "relative_intensity": 4, "raman_active": false, "kinetic_energy": "C 63%, O 37%", "motion": "bends C₂O₄ groups"}, {"frequency_cm-1": 541, "symmetry": "Ag", "relative_intensity": null, "raman_active": true, "kinetic_energy": "O 90%", "motion": "bends C₂O₄ groups"}, {"frequency_cm-1": 589, "symmetry": "Bg", "relative_intensity": null, "raman_active": true, "kinetic_energy": "O 90%", "motion": "bends C₂O₄ groups"}, {"frequency_cm-1": 627, "symmetry": "Ag", "relative_intensity": null, "raman_active": true, "kinetic_energy": "O 86%", "motion": "bends C₂O₄ groups"}, {"frequency_cm-1": 633, "symmetry": "Bg", "relative_intensity": null, "raman_active": true, "kinetic_energy": "O 85%, C 15%", "motion": "bends C₂O₄ groups"}, {"frequency_cm-1": 808, "symmetry": "Ag", "relative_intensity": null, "raman_active": true, "kinetic_energy": "C 88%", "motion": "bends C₂O₄ groups"}, {"frequency_cm-1": 814, "symmetry": "Bg", "relative_intensity": null, "raman_active": true, "kinetic_energy": "C 86%", "motion": "bends C₂O₄ groups"}, {"frequency_cm-1": 817, "symmetry": "Au (∥ b)", "relative_intensity": 4, "raman_active": false, "kinetic_energy": "O 77%, C 21%", "motion": "bends C₂O₄ groups"}, {"frequency_cm-1": 818, "symmetry": "Bu (⊥ b)", "relative_intensity": 3, "raman_active": false, "kinetic_energy": "O 77%, C 21%", "motion": "bends C₂O₄ groups"}, {"frequency_cm-1": 927, "symmetry": "Bg", "relative_intensity": null, "raman_active": true, "kinetic_energy": "O 78%, C 22%", "motion": "stretches C–C"}, {"frequency_cm-1": 929, "symmetry": "Ag", "relative_intensity": null, "raman_active": true, "kinetic_energy": "O 78%, C 22%", "motion": "stretches C–C"}, {"frequency_cm-1": 1340, "symmetry": "Au (∥ b)", "relative_intensity": 11, "raman_active": false, "kinetic_energy": "O 54%, C 46%", "motion": "stretches C–O symmetrically"}, {"frequency_cm-1": 1344, "symmetry": "Bu (⊥ b)", "relative_intensity": 9, "raman_active": false, "kinetic_energy": "O 54%, C 46%", "motion": "stretches C–O symmetrically"}, {"frequency_cm-1": 1468, "symmetry": "Bg", "relative_intensity": null, "raman_active": true, "kinetic_energy": "C 70%, O 30%", "motion": "stretches C–O"}, {"frequency_cm-1": 1491, "symmetry": "Ag", "relative_intensity": null, "raman_active": true, "kinetic_energy": "C 69%, O 31%", "motion": "stretches C–O symmetrically"}, {"frequency_cm-1": 1616, "symmetry": "Bu (⊥ b)", "relative_intensity": 100, "raman_active": false, "kinetic_energy": "C 70%, O 30%", "motion": "stretches C–O antisymmetrically"}, {"frequency_cm-1": 1622, "symmetry": "Ag", "relative_intensity": null, "raman_active": true, "kinetic_energy": "C 77%, O 23%", "motion": "stretches C–O antisymmetrically"}, {"frequency_cm-1": 1626, "symmetry": "Au (∥ b)", "relative_intensity": 0, "raman_active": false, "kinetic_energy": "C 70%, O 30%", "motion": "stretches C–O antisymmetrically"}, {"frequency_cm-1": 1643, "symmetry": "Bg", "relative_intensity": null, "raman_active": true, "kinetic_energy": "C 75%, O 25%", "motion": "stretches C–O antisymmetrically"}]}, "ground_state": {"method": "r²SCAN+U", "program": "dft", "energy_above_hull_meV_per_atom": 88, "magnetic_order": "antiferromagnetic"}, "notes_on_the_results": {"notes": ["The Born charges, as means over directions and each element's atoms, are 2.22 for Ni, 1.78 for C and −1.45 for O. A line's dipole needn't follow from the mean Born charges, since their principal values run from 1.54 to 2.94 for Ni, from 1.08 to 3.08 for C and from −2.40 to −0.60 for O."]}, "run_times": {"this_property": ["r²SCAN+U finite-difference Γ-point phonons with their ground state (28 atoms, 36 k-points, spin-polarised): 25 min on 16 vCPUs (AMD EPYC).", "r²SCAN+U single point with Berry-phase polarisation, 22 runs (28 atoms, 60 k-points, spin-polarised): 70 s to 3.0 min each on 16 vCPUs (AMD EPYC), summing to 42 min.", "HSE06 single point (28 atoms, 12 k-points, spin-polarised): 39 s on 16 vCPUs (AMD EPYC).", "HSE06 DFPT permittivity and Born charges with their ground state (28 atoms, 12 k-points, spin-polarised): 13 min on 16 vCPUs (AMD EPYC).", "Together these used 21 vCPU-hours."]}}